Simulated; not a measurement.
{"formula": "Cs2TlBr3", "space_group": "C2/m", "property": "orbital make-up of the electronic states", "method": {"name": "r²SCAN+rVV10, with Löwdin's projections of the states", "program": "our DFT code", "known_error": "In our tests on 61 crystals, our DFT code and VASP agreed within 0.05 eV on a centre and 1 point on a share nine times in ten, but another choice of orbitals often changes a share by 10 to 60% of itself, and typically moves a centre by 0.1 eV, or by 0.3 for an early metal's d and 0.7 for a metal's p."}, "notes": ["Our DFT code projects the states on free atoms' orbitals, made orthogonal by Löwdin's method, and our own script averages over energy, so counts and shares are approximate.", "A shell's centre is the mean energy of the middle 80% of its filled states, over all its element's atoms, and its marks are the means around their 10% and 90% points. Its count includes its share of the bonds, so a formally empty shell has one too.", "Energies are from the valence-band top, and states are counted down to −17 eV. A shell may have gaps between its marks, so its centre is a mean and needn't be a level. Weight in a distant band can pull a mark far out, and the centre too.", "The shares of the highest filled and the lowest empty state are means over any states that are degenerate with them. Those within 0.3 eV can differ, since a flatter band nearby can outweigh that state.", "The rest of the states lies in shells that aren't named, such as most elements' outer s, or in no orbital, as between the atoms. At the lowest empty state it is so large that the named shells are a poor description. Most metals' empty p shells aren't projected on, so their neighbours' counts and shares take in part of that weight.", "The empty d shell of Cs isn't projected on, so the other atoms' shares take in part of that weight.", "These states are calculated without spin–orbit coupling, which would split Br 4p, Cs 5p and Tl 6p.", "The remaining notes are on the crystal's structure and ground state.", "Without spin–orbit coupling, the gap in r²SCAN+rVV10 of a halide of Tl or Pb is typically about 10% too narrow.", "With spin–orbit coupling a gap in r²SCAN+rVV10 is usually too narrow, so it needn't be nearer the real one than the gap without."], "structure": {"cell": {"a": 8.583, "b": 14.857, "c": 8.58, "beta": 109.53}, "sites": [["Cs", "2a", 0, 0, 0], ["Cs", "2d", 0, 0.5, 0.5], ["Cs", "4g", 0, 0.3382, 0], ["Tl", "4h", 0, 0.1682, 0.5], ["Br", "4i", 0.2273, 0, 0.7292], ["Br", "8j", 0.247, 0.1742, 0.2646]], "relaxed_in": "r²SCAN+rVV10", "starting_structure": "a calculated one from the Alexandria database"}, "values": {"filled_shells": {"Cs 5p": {"electrons_per_atom": 6.0, "centre_eV": -6.93, "lower_mark_eV": -7.1, "upper_mark_eV": -6.7}, "Tl 6s": {"electrons_per_atom": 2.0, "centre_eV": -3.24, "lower_mark_eV": -4.0, "upper_mark_eV": -0.1}, "Tl 6p": {"electrons_per_atom": 0.8, "centre_eV": null, "lower_mark_eV": null, "upper_mark_eV": -1.1}, "Br 4p": {"electrons_per_atom": 5.7, "centre_eV": -1.04, "lower_mark_eV": -1.8, "upper_mark_eV": -0.5}}, "shares_within_0.3_eV_of_the_valence_band_top_percent": {"Br 4p": 74, "Tl 6s": 23, "the rest": 3}, "shares_within_0.3_eV_of_the_conduction_band_bottom_percent": {"Tl 6p": 61, "Br 4p": 5, "the rest": 34}, "shares_of_the_highest_filled_state_percent": {"Br 4p": 73, "Tl 6s": 25, "the rest": 2}, "shares_of_the_lowest_empty_state_percent": {"Tl 6p": 56, "Br 4p": 4, "the rest": 40}}, "ground_state": {"method": "r²SCAN+rVV10", "program": "our DFT code", "energy_above_hull_meV_per_atom": 49, "magnetic_order": "none"}, "notes_on_the_results": {"notes": ["Part of Tl 6p lies far down, among the s bands, which pull its lower mark down to −13.3 eV, and can pull its centre too, which comes out at −3.03 eV, so neither is given as a value.", "The highest energy at which Cs 5p holds most of the states is −6.70 eV, and the next band begins 2.70 eV above that."]}, "run_times": {"this_property": ["Our DFT code, r²SCAN+rVV10 single point with density of states (12 atoms, 48 k-points, 448-point k-mesh for the density of states): 54 s on 16 vCPUs (Intel Xeon)."]}}